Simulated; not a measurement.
{"formula": "Pt6CuSn", "space_group": "Fm-3m", "property": "orbital make-up of the electronic states", "method": {"name": "r²SCAN, with Löwdin's projections of the states", "program": "our DFT code", "known_error": "In our tests on 61 crystals, our DFT code and VASP agreed within 0.05 eV on a centre and 1 point on a share nine times in ten, but another choice of orbitals often changes a share by 10 to 60% of itself, and typically moves a centre by 0.1 eV, or by 0.3 for an early metal's d and 0.7 for a metal's p."}, "notes": ["Our DFT code projects the states on free atoms' orbitals, made orthogonal by Löwdin's method, and our own script averages over energy, so counts and shares are approximate.", "A shell's centre is the mean energy of the middle 80% of its filled states, over all its element's atoms, and its marks are the means around their 10% and 90% points. Its count includes its share of the bonds, so a formally empty shell has one too.", "Energies are from the Fermi level, and states are counted down to −12 eV, or −17 for Sn 5s and Sn 5p. A shell may have gaps between its marks, so its centre is a mean and needn't be a level. Weight in a distant band can pull a mark far out, and the centre too.", "Densities of states are of both spins, and are converged to about 5%, except beside narrow peaks and in dips. Those at the Fermi level are averaged over about 0.1 eV, so beside a steep edge they take in its tail.", "The rest of the states lies in shells that aren't named, such as most elements' outer s, or in no orbital, as between the atoms. Most metals' empty p shells aren't projected on, so their neighbours' counts and shares take in part of that weight.", "These states are calculated without spin–orbit coupling, which would split Pt 5d and Sn 5p."], "values": {"filled_shells": {"Pt 5d": {"electrons_per_atom": 9.0, "centre_eV": -3.31, "lower_mark_eV": -5.8, "upper_mark_eV": -0.9}, "Cu 3d": {"electrons_per_atom": 9.8, "centre_eV": -1.84, "lower_mark_eV": -3.5, "upper_mark_eV": -0.6}, "Sn 5s": {"electrons_per_atom": 1.4, "centre_eV": -8.03, "lower_mark_eV": -10.7, "upper_mark_eV": -0.7}, "Sn 5p": {"electrons_per_atom": 2.5, "centre_eV": -5.47, "lower_mark_eV": -7.7, "upper_mark_eV": -2.3}}, "states_at_the_fermi_level_per_eV_per_atom": 0.84, "mean_states_per_eV_per_atom_in_ranges_from_the_fermi_level": {"−1.5 to 0 eV": 1.26, "−0.3 to 0 eV": 0.93, "0 to 0.3 eV": 0.65, "0 to 1.5 eV": 0.33}, "shares_at_the_fermi_level_percent": {"Pt 5d": 82, "Cu 3d": 6, "Sn 5s": 1, "the rest": 10}, "states_at_the_fermi_level_per_eV_per_atom_of_its_element": {"Pt 5d": 0.91, "Cu 3d": 0.43, "Sn 5s": 0.068, "Sn 5p": 0.024}}, "structure": {"cell": {"a": 7.9}, "sites": [["Pt", "24d", 0, 0.25, 0.25], ["Cu", "4a", 0, 0, 0], ["Sn", "4b", 0.5, 0.5, 0.5]], "relaxed_in": "r²SCAN", "starting_structure": "a calculated one, made by putting other elements into a structure from the Materials Project or the Crystallography Open Database and relaxing it with the learned potential PET-OMat"}, "ground_state": {"method": "r²SCAN", "program": "our DFT code", "energy_above_hull_meV_per_atom": 30, "magnetic_order": "none"}, "notes_on_the_results": {"notes": ["Within 1.5 eV of the Fermi level the density of states, per eV and atom and averaged over about 0.1 eV, is highest (1.69) at −0.70 eV. Within 1.5 eV of the Fermi level it is lowest (0.16) at +0.85 eV."]}, "run_times": {"this_property": ["Our DFT code, r²SCAN single point with density of states (8 atoms, 8×8×8 k-mesh, 15×15×15 k-mesh for the density of states): 27 s on 4 vCPUs (AMD EPYC)."]}}